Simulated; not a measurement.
{"material": "amorphous SiO₂/largely crystalline HfO₂ with an oxide layer of 50% Ce and 50% Gd", "family": "dipole layers between amorphous silica and largely crystalline hafnia", "design": {"dopant": "Ce", "codopant": "Gd", "share": 50}, "added_cations_1e14_per_cm2": {"Ce": 3.63, "Gd": 3.63}, "method": "Learned potentials made this structure. NEP89 quenched the two films, and PET-MAD relaxed them, and then, with every mass set to 25 u, melted the middle of the stack at 5000 K, held it at 3200 K for 4.5 ps, cooled it to 1400 K in 9 ps and then to 100 K, and relaxed it. r²SCAN in VASP at 420 eV (PAW, Γ point, dipole correction) then relaxed it for up to 12 steps, towards 0.12 eV/Å. Atoms tagged 0 stayed where the potentials put them, and those tagged 2 moved as one body. A threshold shift is the vacuum step of a blank, which is the same stack with a layer of HfO₂, less this stack's. The learned potential is poor for open 4f shells, so it melted Y in place of Gd, and only the DFT relaxation tells the two apart. There Gd is trivalent, with its 4f electrons held in the core, so their levels are left out of the gap. Our DFT code has no PAW file of Eu, Gd or Yb with 4f in the core, so VASP calculated these cells. The undoped ones are our DFT code's.", "check_against_measurements": "This method missed its check: for six elements, differences between mean shifts were 0.32 V off, where 0.25 was allowed and predicting no change gives 0.44. That supports a large change's direction, and not its size. The other quantities are unchecked. No measured shift was compared for Ce. Measured with Gd alone, in other stacks: about −0.35 V from a cap of unknown dose, though +0.11 V without the gate's silicon overlayer (Caraveo-Frescas et al., Applied Physics Letters, 2012).", "limits": "There is no silicon channel, gate metal or fixed charge, and the layer was put at the interface by hand. The potentials have no explicit long-range electrostatics. PET-MAD's energies favour large dipoles more than r²SCAN's do, so it probably exaggerates differences between layers. The slab's free faces can set its gap. The melt's height is fixed by an assumed volume for each oxide, which the added thickness mostly repeats.", "note": "This is one small glass. Its step scatters from glass to glass by 0.6 to 1.2 V, depending on the layer, so only the mean of many is a prediction. A state's shares are of its weight inside VASP's PAW spheres, and another division would give other shares.", "zero_of_the_shifts": "The blank only adds HfO₂ to HfO₂, which should shift nothing, yet its vacuum step lies 0.26 ± 0.05 V from that of the stack with no layer, for an unknown cause. So the zero of these shifts is unsure by about that much, and those from the blank were mostly more negative than the measured ones.", "threshold_shift_of_all_cells_V": {"mean": -0.372, "standard_error": 0.061, "cells": 125, "mean_from_the_stack_with_no_layer": -0.116}, "r2SCAN": {"vacuum_step_hafnia_less_silica_eV": -0.777, "slab_gap_eV": 1.378, "highest_filled_state_shares": {"O": 0.9, "Si": 0.0, "Hf": 0.0, "Ce": 0.07, "Gd": 0.03}, "lowest_empty_state_shares": {"O": 0.01, "Si": 0.0, "Hf": 0.0, "Ce": 0.99, "Gd": 0.0}, "threshold_shift_V": -0.189, "largest_force_left_eV_per_angstrom": 0.244, "dopants": {"Ce": {"effective_coordination_number": 4.12, "oxygen_bond_angstrom": 2.164, "share_of_its_oxygens_on_Si": 0.67, "share_of_its_oxygens_on_Hf": 0.22}, "Gd": {"effective_coordination_number": 5.31, "oxygen_bond_angstrom": 2.281, "share_of_its_oxygens_on_Si": 0.5, "share_of_its_oxygens_on_Hf": 0.44}}, "Si_O_Si_bridges": 38, "oxygens_on_one_Si": 20, "O_O_bonds": 0}, "HSE06_on_that_structure": {"slab_gap_eV": 2.866}, "structure_from_the_learned_potentials": {"cell_angstrom": [10.5, 10.5, 29.0], "elements": "O Si Si Si O O O Si O O O O O O O Si O O Si Si O O Si O O Si O O Si O Si O Si O Si O O O Si O O O O O Si Si O O O Si O O O O Si O O Si O O O O O Si O Si O Si Si Si O O O O Hf O O O Hf Hf O Hf O Hf Hf O O Hf O O O O Hf O O O O Hf Hf O O O Hf O O Hf O O O O Hf O Hf Hf O O Hf Hf Hf O O O O O O O O O Hf O O Hf Hf Hf Hf O O O O Hf O O O O Ce O Gd O O O O O Gd O O O O O O Gd Ce Ce Gd O Ce O", "tags": "0001010110010101001110110111000101111000000100001001010101111010110001011212121111122222121211121222222211212221121212112122121111212212112221111111111111111111111111", "positions_angstrom": [[7.743, 0.365, 5.365], [9.655, 6.299, 7.983], [7.18, 1.645, 6.24], [8.122, 8.071, 10.268], [1.966, 5.513, 5.567], [2.479, 3.382, 9.471], [10.245, 7.582, 7.198], [2.177, 9.658, 10.132], [2.744, 0.701, 10.289], [6.762, 8.245, 5.17], [7.498, 1.3, 7.818], [1.045, 5.679, 11.707], [8.402, 5.485, 7.333], [5.583, 6.25, 15.735], [0.429, 5.288, 7.905], [10.257, 9.357, 12.021], [3.124, 0.401, 6.591], [3.268, 7.054, 7.329], [0.054, 4.966, 12.807], [4.548, 4.499, 13.094], [6.783, 4.732, 10.744], [9.973, 4.476, 5.613], [5.831, 6.025, 10.731], [2.713, 8.046, 16.764], [5.882, 6.712, 7.158], [9.111, 8.969, 16.363], [7.599, 9.718, 9.779], [8.831, 3.4, 9.915], [1.796, 0.036, 7.461], [5.55, 1.588, 6.04], [4.544, 6.226, 7.916], [0.606, 2.149, 10.783], [3.195, 3.532, 8.008], [8.943, 7.06, 9.272], [3.939, 1.85, 13.778], [0.782, 8.768, 13.09], [8.118, 7.696, 16.624], [1.057, 1.199, 8.356], [6.973, 10.341, 8.367], [4.412, 6.795, 5.031], [4.245, 4.676, 7.533], [9.366, 8.758, 5.179], [4.045, 2.17, 8.116], [4.785, 5.717, 11.948], [7.913, 9.271, 5.759], [8.308, 4.665, 5.936], [7.144, 5.593, 5.132], [2.264, 9.379, 8.507], [7.925, 2.534, 12.054], [2.872, 6.86, 5.751], [5.365, 10.351, 8.009], [4.808, 6.257, 9.49], [7.734, 9.245, 7.408], [2.938, 8.524, 10.937], [6.051, 6.814, 5.546], [4.171, 2.994, 12.574], [7.751, 3.126, 5.91], [8.125, 3.977, 11.276], [8.53, 5.576, 18.13], [5.928, 4.362, 13.963], [6.251, 9.23, 18.362], [1.903, 3.441, 6.996], [6.744, 7.374, 10.758], [0.908, 4.65, 6.473], [2.662, 0.856, 13.742], [6.535, 5.023, 15.352], [0.64, 10.018, 6.49], [0.274, 8.526, 5.999], [4.538, 0.976, 7.158], [1.793, 1.913, 9.743], [1.712, 7.989, 5.361], [9.043, 4.986, 12.14], [9.486, 2.043, 15.143], [2.161, 5.811, 22.148], [9.818, 2.346, 19.85], [10.134, 2.316, 21.941], [0.044, 8.208, 16.134], [2.162, 9.312, 22.151], [4.52, 2.284, 19.863], [4.572, 5.781, 19.838], [8.13, 5.267, 15.177], [9.835, 5.814, 19.838], [1.116, 9.367, 18.533], [3.628, 9.31, 23.548], [6.292, 0.567, 22.446], [7.407, 2.318, 22.149], [4.879, 5.816, 21.964], [6.292, 7.565, 22.447], [8.768, 7.676, 19.681], [4.922, 0.564, 23.921], [0.637, 5.97, 18.271], [7.738, 4.067, 23.965], [10.027, 9.389, 19.8], [5.996, 5.784, 18.445], [0.744, 4.155, 20.2], [7.404, 9.317, 22.151], [3.24, 5.742, 18.152], [3.627, 2.31, 23.548], [8.884, 2.316, 23.529], [10.176, 7.566, 23.896], [7.736, 0.568, 23.964], [10.133, 5.815, 21.941], [3.626, 5.81, 23.546], [4.879, 9.316, 21.965], [0.731, 7.538, 20.326], [1.891, 0.784, 18.349], [2.479, 7.56, 23.965], [8.772, 0.504, 20.008], [2.48, 4.061, 23.964], [4.923, 7.562, 23.921], [1.048, 0.561, 22.429], [5.384, 1.253, 14.262], [2.005, 7.529, 18.516], [1.047, 4.06, 22.426], [3.592, 0.342, 19.482], [2.479, 0.56, 23.969], [7.222, 3.999, 18.618], [8.884, 5.814, 23.529], [1.942, 4.104, 18.411], [3.444, 4.044, 20.022], [10.178, 4.062, 23.897], [8.687, 4.1, 20.152], [10.175, 0.565, 23.897], [4.923, 4.064, 23.922], [6.048, 7.523, 20.332], [4.88, 2.317, 21.965], [6.033, 0.542, 20.325], [3.106, 7.813, 14.215], [4.924, 9.305, 19.896], [5.915, 2.228, 18.469], [2.162, 2.309, 22.15], [7.23, 7.376, 18.41], [1.047, 7.562, 22.426], [8.883, 9.315, 23.529], [7.381, 0.605, 18.414], [7.406, 5.816, 22.149], [6.961, 0.852, 16.473], [5.962, 4.027, 20.294], [7.737, 7.565, 23.963], [6.292, 4.066, 22.447], [10.132, 9.315, 21.941], [3.273, 2.443, 18.079], [0.79, 0.667, 20.274], [8.446, 2.386, 18.32], [9.212, 1.435, 10.551], [1.45, 4.394, 16.406], [3.469, 6.189, 15.803], [0.57, 9.726, 10.604], [0.173, 6.031, 14.086], [3.538, 2.816, 15.089], [9.443, 0.228, 12.396], [9.022, 9.801, 17.803], [1.812, 9.372, 15.047], [0.512, 3.543, 13.334], [9.077, 8.335, 11.525], [3.572, 7.716, 19.771], [6.447, 3.867, 16.536], [0.668, 2.402, 18.321], [3.295, 5.208, 13.82], [1.278, 2.543, 15.051], [9.896, 5.927, 16.054], [2.455, 7.018, 12.458], [5.123, 2.103, 16.382], [1.768, 0.609, 16.4], [7.985, 1.161, 14.39], [8.756, 9.766, 15.031]]}, "structure_after_r2SCAN": {"cell_angstrom": [10.5, 10.5, 29.0], "elements": "O Si Si Si O O O Si O O O O O O O Si O O Si Si O O Si O O Si O O Si O Si O Si O Si O O O Si O O O O O Si Si O O O Si O O O O Si O O Si O O O O O Si O Si O Si Si Si O O O O Hf O O O Hf Hf O Hf O Hf Hf O O Hf O O O O Hf O O O O Hf Hf O O O Hf O O Hf O O O O Hf O Hf Hf O O Hf Hf Hf O O O O O O O O O Hf O O Hf Hf Hf Hf O O O O Hf O O O O Ce O Gd O O O O O Gd O O O O O O Gd Ce Ce Gd O Ce O", "tags": "0001010110010101001110110111000101111000000100001001010101111010110001011212121111122222121211121222222211212221121212112122121111212212112221111111111111111111111111", "positions_angstrom": [[7.743, 0.365, 5.365], [9.655, 6.299, 7.983], [7.18, 1.645, 6.24], [8.107, 8.129, 10.249], [1.966, 5.513, 5.567], [2.466, 3.41, 9.461], [10.245, 7.582, 7.198], [2.172, 9.73, 10.12], [2.683, 0.786, 10.305], [6.762, 8.245, 5.17], [7.498, 1.3, 7.818], [0.812, 6.154, 11.764], [8.402, 5.485, 7.333], [5.354, 6.879, 15.733], [0.429, 5.288, 7.905], [10.159, 9.536, 11.939], [3.124, 0.401, 6.591], [3.268, 7.054, 7.329], [-0.137, 5.389, 12.853], [4.321, 4.978, 13.197], [6.536, 4.885, 10.932], [9.973, 4.476, 5.613], [5.678, 6.236, 10.791], [2.429, 8.747, 16.867], [5.882, 6.712, 7.158], [8.849, 9.62, 16.484], [7.598, 9.77, 9.772], [8.672, 3.722, 10.049], [1.796, 0.036, 7.461], [5.55, 1.588, 6.04], [4.544, 6.226, 7.916], [0.48, 2.25, 10.686], [3.195, 3.532, 8.008], [8.925, 7.091, 9.265], [3.63, 2.36, 13.861], [0.611, 9.092, 13.138], [7.758, 8.422, 16.682], [1.057, 1.199, 8.356], [6.973, 10.341, 8.367], [4.412, 6.795, 5.031], [4.245, 4.676, 7.533], [9.366, 8.758, 5.179], [4.045, 2.17, 8.116], [4.608, 6.137, 12.02], [7.913, 9.271, 5.759], [8.308, 4.665, 5.936], [7.144, 5.593, 5.132], [2.264, 9.379, 8.507], [7.792, 2.831, 12.207], [2.872, 6.86, 5.751], [5.365, 10.351, 8.009], [4.731, 6.332, 9.489], [7.734, 9.245, 7.408], [3.025, 8.7, 10.968], [6.051, 6.814, 5.546], [3.907, 3.494, 12.66], [7.751, 3.126, 5.91], [7.953, 4.268, 11.42], [8.143, 6.265, 18.196], [5.691, 4.835, 14.081], [5.9, 9.922, 18.44], [1.903, 3.441, 6.996], [6.69, 7.502, 10.717], [0.908, 4.65, 6.473], [2.424, 1.294, 13.806], [6.275, 5.614, 15.424], [0.64, 10.018, 6.49], [0.274, 8.526, 5.999], [4.538, 0.976, 7.158], [1.721, 1.968, 9.726], [1.712, 7.989, 5.361], [8.825, 5.344, 12.239], [9.074, 2.884, 15.24], [1.728, 6.51, 22.189], [9.445, 3.036, 19.902], [9.701, 3.014, 21.983], [-0.249, 8.761, 16.32], [1.728, 10.01, 22.192], [4.141, 2.991, 19.923], [4.193, 6.489, 19.895], [7.854, 5.873, 15.243], [9.437, 6.512, 19.893], [0.771, 10.055, 18.636], [3.194, 10.009, 23.59], [5.858, 1.266, 22.488], [6.974, 3.017, 22.19], [4.446, 6.515, 22.005], [5.858, 8.264, 22.488], [8.384, 8.363, 19.717], [4.489, 1.263, 23.962], [0.271, 6.626, 18.357], [7.304, 4.766, 24.006], [9.657, 10.07, 19.86], [5.608, 6.473, 18.496], [0.342, 4.833, 20.27], [6.971, 10.015, 22.193], [2.856, 6.425, 18.253], [3.194, 3.008, 23.59], [8.451, 3.014, 23.57], [9.743, 8.264, 23.937], [7.303, 1.267, 24.005], [9.699, 6.513, 21.982], [3.193, 6.509, 23.587], [4.446, 10.014, 22.006], [0.33, 8.226, 20.372], [1.527, 1.461, 18.428], [2.046, 8.258, 24.006], [8.4, 1.192, 20.088], [2.046, 4.759, 24.005], [4.489, 8.26, 23.963], [0.614, 1.259, 22.47], [5.098, 1.827, 14.377], [1.619, 8.216, 18.563], [0.614, 4.759, 22.468], [3.243, 1.026, 19.501], [2.046, 1.258, 24.01], [6.852, 4.683, 18.702], [8.451, 6.513, 23.57], [1.566, 4.788, 18.533], [3.057, 4.745, 20.094], [9.744, 4.761, 23.938], [8.301, 4.791, 20.206], [9.741, 1.264, 23.938], [4.489, 4.762, 23.964], [5.648, 8.208, 20.376], [4.447, 3.016, 22.007], [5.647, 1.216, 20.389], [2.886, 8.375, 14.323], [4.54, 9.986, 19.947], [5.578, 2.896, 18.577], [1.729, 3.008, 22.192], [6.861, 8.061, 18.442], [0.613, 8.26, 22.468], [8.45, 10.013, 23.57], [7.028, 1.279, 18.544], [6.973, 6.514, 22.191], [6.651, 1.484, 16.573], [5.558, 4.723, 20.345], [7.304, 8.264, 24.004], [5.858, 4.765, 22.488], [9.699, 10.014, 21.983], [2.901, 3.145, 18.167], [0.402, 1.369, 20.325], [8.071, 3.063, 18.402], [9.007, 1.724, 10.607], [1.095, 5.06, 16.506], [3.229, 6.851, 15.928], [0.569, 9.725, 10.569], [-0.047, 6.389, 14.186], [3.183, 3.354, 15.131], [9.321, 0.405, 12.229], [8.708, 10.471, 17.913], [1.544, 9.974, 15.066], [0.381, 3.944, 13.269], [9.027, 8.435, 11.52], [3.187, 8.421, 19.804], [6.126, 4.504, 16.637], [0.307, 3.089, 18.379], [3.111, 5.749, 13.942], [0.896, 3.171, 15.219], [9.62, 6.528, 16.139], [2.283, 7.435, 12.573], [4.759, 2.724, 16.502], [1.441, 1.24, 16.494], [7.627, 1.797, 14.558], [8.716, 10.507, 15.161]]}, "run_times": ["melt and quench of 2 cells with the learned potential PET-MAD, 64 runs (166 atoms): 2,301 to 6,951 s each on 4 vCPUs (AMD EPYC, Intel Xeon).", "r²SCAN relaxation in VASP, 128 runs (166 atoms): 1,410 to 22,341 s each on 16 vCPUs (AMD EPYC, Intel Xeon).", "HSE06 single point in VASP, 4 runs (166 atoms): 1,555 to 2,785 s each on 16 vCPUs (AMD EPYC, Intel Xeon)."]}